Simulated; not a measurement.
{"subject": "Diffusion of one Fe adatom at an A step (with a square microfacet) of Ni(111)", "series": ["Adatoms at an A step (with a square microfacet) of Ni(111), in which the adatom changes", "Fe adatoms at an A step (with a square microfacet) of metals' close-packed faces, in which the substrate's metal changes"], "substrate": "The cell has Ni₈₀ and one adatom, in 10.05 × 10.36 Å at 90°, and is 24.1 Å high. It was cut from the fcc crystal (a = 3.554 Å in RPBE), with close-packed rows along x, and its lowest 40 atoms are held. The slab is the vicinal (3 2 2) face, whose straight steps have no kinks and lie only four or five rows apart. In RPBE the slab's moments of over 0.3 μB are all parallel. The clean slab was relaxed in each semilocal method, also from one random shake, which found nothing lower by over 0.02 eV. No other reconstruction was tried, whatever the real face does.", "method": {"RPBE": "Plane-wave PAW in the DFT code, with a cutoff of 420 eV (the middle of a smooth one), 3 × 3 k-points centred on Γ, Gaussian smearing of 0.15 eV extrapolated to zero, and a dipole correction. Spin is collinear, with a free moment. Each site and saddle is converged to 0.03 eV/Å on DFT's own forces, and each saddle's DFT curvature along its path is negative or nearly zero, unless a doubt says otherwise. Forces had an SCF tolerance of 1e-6 eV an atom, which is looser than the default. Each energy had the default, and the program's search for lower electronic states. In a magnetic slab that search keeps the order of the slab's moments.", "r²SCAN+rVV10": "Converged in the same way at its own lattice constant (-2.5%), with a cutoff of 510 eV. Its points began at RPBE's, and it had no search of its own for other sites or paths.", "search": "The learned potential PET-OMat-S v1.0.0, corrected to this case's 34 RPBE points, proposed the structures. From 18 unlike places it found 6 sites and traced 4 paths between sites, and 3 exchanges with one surface atom, of which DFT followed the lowest if it came within about 0.6 eV of the hops. Every energy here is DFT's, but which sites a saddle joins, and the stability of each point in other directions, rest on that corrected potential.", "left_out": "The energies have no zero-point or thermal part, and no spin–orbit coupling. The cell is neutral, and the surface has no defects but those named."}, "known_errors": ["Against 5 measured barriers along steps, r²SCAN+rVV10's median error is 35% (0.27 eV), and against 10 measured Ehrlich–Schwoebel barriers it is 0.15 eV (120% of their mean size), with 0.68 eV the worst. PBEsol's are 39% and 136%, and RPBE's 30% and 98%. Always guessing the median measured value would err by 18% and 0.05 eV (44%), so both miss our marks. It was noticed afterwards that one measured descent probably counts from a trap at the step's brink. Counted so, r²SCAN+rVV10's median error falls to 0.10 eV (85%), which still misses. Real steps have kinks, at which descent can be easier. On flat faces, mostly of metals, r²SCAN+rVV10's barriers have a median error of 26% against 87 measurements, which misses our mark of 20%.", "Against 26 measured adsorption energies of metal atoms, nearly all on metals, r²SCAN+rVV10's median error is 26% (0.53 eV; always guessing the measured median gives 15%), and it binds too strongly in 21. That misses our mark of 10%.", "A harder search from other starts, begun on another potential, was made for 7 random cases of this sort (1 slower one had not ended, and may do worse). It changed none of 27 barriers by over 0.03 eV, and 1 more had a value in only one of the searches. Rearranged structures are only met by chance, and it met one over 0.1 eV below the usual search's lowest in none of those cases.", "In 4 random cases at steps, one more layer with a finer k-mesh and more vacuum changed barriers by a mean of 0.02 eV (4% of their mean size) and at most 0.05 eV, and adsorption energies by a mean of 0.01 eV (1% or less of their mean size) and at most 0.01 eV. It changed one case's Ehrlich–Schwoebel barriers by more, from +0.09 to -0.06 eV by a hop, and from -0.07 to -0.16 by exchange. Wider terraces weren't tried. "], "meanings": "An adsorption energy is from the clean slab and the free atom, and is negative where the atom binds. The terrace's hop runs along the step, between the first and second rows behind the edge's own. A barrier for descending counts from the lowest site at the brink, or from the terrace's if the brink has none. An Ehrlich–Schwoebel barrier is the descent's saddle less that of the terrace's hop. In an exchange the adatom takes the place of an atom of the edge, and pushes it out to the step's foot. Exchange on the terrace and along the foot isn't covered, though on some (100) faces it is the terrace's easier move.", "energies_eV": {"barrier for hopping on the terrace": {"RPBE": 0.085, "r²SCAN+rVV10": 0.138}, "barrier for hopping along the step's foot": {"RPBE": 0.378, "r²SCAN+rVV10": 0.366}, "barrier for descending by a hop": {"RPBE": 0.621, "r²SCAN+rVV10": 0.705}, "Ehrlich–Schwoebel barrier, by a hop": {"RPBE": 0.626, "r²SCAN+rVV10": 0.754}, "barrier for descending by exchange": {"RPBE": 0.319, "r²SCAN+rVV10": 0.426}, "Ehrlich–Schwoebel barrier, by exchange": {"RPBE": 0.323, "r²SCAN+rVV10": 0.474}, "energy at the step's foot, from the terrace": {"RPBE": -0.818, "r²SCAN+rVV10": -0.883}, "adsorption energy at the step's foot": {"RPBE": -4.224, "r²SCAN+rVV10": -4.876}}, "rates_per_second": {"about": "At 25, 100, 250 and 400 °C, for crossing one copy of that saddle from the site that its barrier counts from, by transition-state theory with no tunnelling or recrossing. Every method takes RPBE's prefactors, which treat the adatom alone, on a held slab, as a quantum harmonic oscillator. The prefactors haven't been checked against measurements, and an error of 0.1 eV in a barrier changes a rate 49-fold at 25 °C and 5.6-fold at 400 °C.", "hopping on the terrace": {"prefactor": "2.4e12, 2.4e12, 2.4e12, 2.4e12 (from vibrations of 3.2, 3.2 and 6.7 THz at the site, and 4.3 and 6.7 THz across the saddle)", "RPBE": "8.9e10, 1.7e11, 3.7e11, 5.6e11", "r²SCAN+rVV10": "1.1e10, 3.3e10, 1.1e11, 2.2e11"}, "hopping along the step's foot": {"prefactor": "4.2e12, 4.2e12, 4.2e12, 4.2e12 (from vibrations of 3.8, 4.2 and 6.1 THz at the site, and 3.6 and 6.5 THz across the saddle)", "RPBE": "1.7e6, 3.3e7, 9.5e8, 6.1e9", "r²SCAN+rVV10": "2.7e6, 4.8e7, 1.2e9, 7.6e9"}, "descending by a hop": {"prefactor": "2.1e12, 2.1e12, 2.1e12, 2.1e12 (from vibrations of 2.9, 3.0 and 6.6 THz at the site, and 4.2 and 6.4 THz across the saddle)", "RPBE": "6.8e1, 8.7e3, 2.2e6, 4.8e7", "r²SCAN+rVV10": "2.6e0, 6.4e2, 3.4e5, 1.1e7"}, "descending by exchange": {"prefactor": "2.4e12, 2.4e12, 2.4e12, 2.4e12 (assumed to be that for hopping on the terrace, so these rates may be tenfold off or more)", "RPBE": "9.8e6, 1.2e8, 2.0e9, 9.9e9", "r²SCAN+rVV10": "1.5e5, 4.3e6, 1.9e8, 1.6e9"}}, "sites_and_saddles_in_RPBE": {"terrace site": {"nearest_neighbours_A": "3 Ni at 2.29", "distance_beyond_the_edge's_row_A": -2.81, "height_over_the_edge's_row_A": 1.81, "most_displaced_atom_of_the_slab": "Ni, by 0.06 Å", "adatom's_Bader_charge_e": 0.36, "adatom's_Hirshfeld_moment_muB_along_the_top_layer's": 3.41, "change_in_the_work_function_eV": -0.47, "atoms_around_the_adatom_A": "Fe 0.00 0.00 0.00; Ni 0.00 1.13 -1.99; Ni -1.30 -1.06 -1.55; Ni 1.30 -1.06 -1.55; Ni 0.00 -3.10 -1.19; Ni -2.51 1.08 -1.97; Ni 2.51 1.08 -1.97; Ni 0.00 -0.75 -3.72"}, "saddle on the terrace": {"energy_over_the_terrace_site_eV": 0.085, "nearest_neighbours_A": "2 Ni at 2.23, 1 Ni at 2.62", "distance_beyond_the_edge's_row_A": -3.2, "height_over_the_edge's_row_A": 1.8, "most_displaced_atom_of_the_slab": "Ni, by 0.12 Å", "adatom's_Bader_charge_e": 0.36, "adatom's_Hirshfeld_moment_muB_along_the_top_layer's": 3.4, "change_in_the_work_function_eV": -0.46, "adatom's_rough_share_of_the_motion_along_the_path": 0.96, "atoms_around_the_adatom_A": "Fe 0.00 0.00 0.00; Ni 0.62 -1.52 -1.51; Ni -0.74 0.76 -1.97; Ni 1.77 0.68 -1.81; Ni -1.90 -1.38 -1.40; Ni 0.56 2.83 -2.33; Ni 3.10 -1.43 -1.48; Ni -0.69 -3.52 -1.12; Ni -3.22 0.71 -1.91; Ni -0.69 -1.14 -3.63; Ni 1.85 -3.56 -1.13; Ni -1.98 2.84 -2.34"}, "site at the brink": {"energy_over_the_terrace_site_eV": 0.09, "nearest_neighbours_A": "3 Ni at 2.30", "distance_beyond_the_edge's_row_A": -1.35, "height_over_the_edge's_row_A": 1.83, "most_displaced_atom_of_the_slab": "Ni, by 0.04 Å", "adatom's_Bader_charge_e": 0.33, "adatom's_Hirshfeld_moment_muB_along_the_top_layer's": 3.39, "change_in_the_work_function_eV": -0.47, "atoms_around_the_adatom_A": "Fe 0.00 0.00 0.00; Ni 0.00 -1.73 -1.52; Ni -1.28 0.41 -1.87; Ni 1.29 0.41 -1.87; Ni -2.51 -1.68 -1.50; Ni 2.51 -1.68 -1.50; Ni 0.00 2.51 -2.29; Ni 0.00 0.67 -4.02; Ni -1.26 -1.49 -3.60; Ni 1.26 -1.49 -3.60"}, "saddle of the descent by a hop": {"energy_over_the_terrace_site_eV": 0.711, "nearest_neighbours_A": "2 Ni at 2.21", "distance_beyond_the_edge's_row_A": 0.89, "height_over_the_edge's_row_A": 1.58, "most_displaced_atom_of_the_slab": "Ni, by 0.06 Å", "adatom's_Bader_charge_e": 0.31, "adatom's_Hirshfeld_moment_muB_along_the_top_layer's": 3.52, "change_in_the_work_function_eV": -0.49, "adatom's_rough_share_of_the_motion_along_the_path": 0.95, "atoms_around_the_adatom_A": "Fe 0.00 0.00 0.00; Ni 1.31 0.55 -1.70; Ni -1.31 0.55 -1.70; Ni 0.00 2.62 -2.07; Ni 1.26 -1.37 -3.27; Ni -1.26 -1.37 -3.27; Ni 0.00 0.75 -3.80; Ni 3.77 0.57 -1.72; Ni -3.77 0.57 -1.72"}, "saddle of the descent by exchange": {"energy_over_the_terrace_site_eV": 0.409, "nearest_neighbours_A": "1 Ni at 2.23, 1 Ni at 2.29, 1 Ni at 2.37, 1 Ni at 2.54", "distance_beyond_the_edge's_row_A": -0.61, "height_over_the_edge's_row_A": 1.23, "most_displaced_atom_of_the_slab": "Ni, by 1.20 Å, with its neighbours 1 Fe at 2.23, 1 Ni at 2.24, 1 Ni at 2.35, 1 Ni at 2.56 Å", "adatom's_Bader_charge_e": 0.32, "adatom's_Hirshfeld_moment_muB_along_the_top_layer's": 3.27, "change_in_the_work_function_eV": -0.25, "adatom's_rough_share_of_the_motion_along_the_path": 0.34, "atoms_around_the_adatom_A": "Fe 0.00 0.00 0.00; Ni -0.68 -1.91 -0.94; Ni 1.12 1.33 -1.49; Ni -1.41 1.26 -1.42; Ni 2.19 -0.83 -1.01; Ni -2.75 -0.78 -1.00; Ni 1.08 -0.65 -3.11; Ni -1.38 -0.66 -3.06; Ni -0.15 3.37 -1.87; Ni -0.16 1.51 -3.59; Ni -0.07 -2.87 -2.86; Ni 3.59 1.23 -1.45"}, "site at the step's foot": {"energy_over_the_terrace_site_eV": -0.818, "nearest_neighbours_A": "2 Ni at 2.34, 2 Ni at 2.45, 1 Ni at 2.46", "distance_beyond_the_edge's_row_A": 2.15, "height_over_the_edge's_row_A": -0.05, "most_displaced_atom_of_the_slab": "Ni, by 0.06 Å", "adatom's_Bader_charge_e": 0.37, "adatom's_Hirshfeld_moment_muB_along_the_top_layer's": 3.26, "change_in_the_work_function_eV": -0.17, "atoms_around_the_adatom_A": "Fe 0.00 0.00 0.00; Ni -1.29 0.18 -1.94; Ni 1.30 0.18 -1.94; Ni -1.25 2.07 -0.35; Ni 1.26 2.07 -0.35; Ni 0.00 -1.93 -1.52; Ni 0.00 2.32 -2.44; Ni -2.52 -1.94 -1.56; Ni 2.52 -1.94 -1.56; Ni 0.00 0.51 -4.14"}, "saddle along the step's foot": {"energy_over_the_terrace_site_eV": -0.439, "nearest_neighbours_A": "1 Ni at 2.24, 2 Ni at 2.45, 1 Ni at 2.48", "distance_beyond_the_edge's_row_A": 2.62, "height_over_the_edge's_row_A": -0.13, "most_displaced_atom_of_the_slab": "Ni, by 0.18 Å", "adatom's_Bader_charge_e": 0.4, "adatom's_Hirshfeld_moment_muB_along_the_top_layer's": 3.33, "change_in_the_work_function_eV": -0.22, "adatom's_rough_share_of_the_motion_along_the_path": 0.92, "atoms_around_the_adatom_A": "Fe 0.00 0.00 0.00; Ni 0.00 0.70 -2.12; Ni -1.26 -1.45 -1.52; Ni 1.26 -1.45 -1.52; Ni 0.00 2.45 -0.38; Ni -2.51 0.65 -1.92; Ni 2.51 0.65 -1.92; Ni -2.50 2.56 -0.37; Ni 2.50 2.56 -0.37; Ni 0.00 -3.60 -1.15; Ni 0.00 -1.16 -3.74; Ni -1.27 2.81 -2.46; Ni 1.27 2.81 -2.46"}}, "clean_surface": {"work_function_eV": {"RPBE": 4.68, "r²SCAN+rVV10": 4.78}, "largest_Hirshfeld_moment_of_an_atom_muB": {"RPBE": 0.77, "r²SCAN+rVV10": 0.92}}, "free_atom": {"moment_muB": {"RPBE": 4.0, "r²SCAN+rVV10": 4.0}}, "run_times": ["r²SCAN+rVV10 relaxation of a bulk metal in the DFT code (1 atoms): 9 s on 8 vCPUs (AMD EPYC).", "r²SCAN+rVV10 relaxation of a clean slab (80 atoms): 1,512 s on 16 vCPUs (Intel Xeon 6975P-C).", "RPBE relaxation of a bulk metal in the DFT code (1 atoms): 8 s on 8 vCPUs (AMD EPYC).", "RPBE relaxation of a clean slab, 2 runs (80 atoms): 69 to 337 s each on 16 vCPUs (AMD EPYC).", "search for sites and paths on the learned potential PET-OMat-S v1.0.0 (81 atoms): 188 s on 8 vCPUs (AMD EPYC).", "RPBE single points that steer the search in the DFT code, 7 runs (81 atoms): 10 to 20 s each on one H100.", "search for sites and paths on the learned potential PET-OMat-S v1.0.0, corrected to the DFT points so far, 3 runs (81 atoms): 113 to 147 s each on 8 vCPUs (AMD EPYC, Intel Xeon).", "RPBE points that settle a minimum, and its search for lower states, in the DFT code, 5 runs (81 atoms): 30 to 47 s each on one H100.", "RPBE points that settle a saddle, and its search for lower states, in the DFT code, 4 runs (81 atoms): 30 to 59 s each on one H100.", "RPBE single point of a clean slab, with the search for lower states, in the DFT code (80 atoms): 314 s on 16 vCPUs (AMD EPYC).", "RPBE states of a free atom in the DFT code (1 atoms): 76 s on 8 vCPUs (AMD EPYC).", "RPBE single points for the adatom's vibrations in the DFT code, 6 runs (81 atoms): 28 to 38 s each on one H100.", "r²SCAN+rVV10 single point of a clean slab, with the search for lower states, in the DFT code (80 atoms): 855 s on 16 vCPUs (Intel Xeon).", "r²SCAN+rVV10 states of a free atom in the DFT code (1 atoms): 74 s on 8 vCPUs (AMD EPYC).", "r²SCAN+rVV10 points that settle a minimum, and its search for lower states, in the DFT code, 4 runs (81 atoms): 45 to 61 s each on one H100.", "r²SCAN+rVV10 points that settle a saddle, and its search for lower states, in the DFT code, 4 runs (81 atoms): 51 to 71 s each on one H100."]}